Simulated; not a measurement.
{"formula": "SrY3Ru", "space_group": "P6_3/mmc", "property": "plasma frequency and Fermi velocity", "method": {"name": "r²SCAN", "program": "The DFT code and BoltzTraP2 26.3.1", "known_error": "In our tests on 28 metals, its plasma frequencies missed the measured ones by 13% in the median and were mostly too high, most of all in the magnets Fe and FeSn, at 1.7 and 2.6 times the measured."}, "notes": ["BoltzTraP2 interpolated the bands from 2508 irreducible k-points. The sums over the Fermi surface are at 300 K, without spin–orbit coupling. The plasma frequency is Drude's, unscreened. All electrons are taken to have one mean free path λ, which isn't calculated. Correlations that make electrons heavier are left out.", "These are the figures of the magnetic order that is given, and can change much with that order."], "caution": "The crystal's structure or ground state is in some doubt; see the notes after the results.", "structure": {"cell": {"a": 7.774, "c": 6.267}, "sites": [["Sr", "2c", "1/3", "2/3", 0.25], ["Y", "6h", 0.8339, 0.6678, 0.25], ["Ru", "2a", 0, 0, 0]], "relaxed_in": "r²SCAN", "starting_structure": "a calculated one from the Open Quantum Materials Database"}, "values": {"plasma_frequency_eV": 1.73, "rms_fermi_velocity_1e5_m_per_s": 2.48, "resistivity_times_mean_free_path_1e-16_ohm_m2": 44.8, "lowest_plasma_frequency_eV": 1.52, "highest_plasma_frequency_eV": 2.08, "resistivity_times_mean_free_path_along_best_axis_1e-16_ohm_m2": 34.1, "resistivity_times_mean_free_path_along_worst_axis_1e-16_ohm_m2": 53.1, "spin_polarisation_of_current_percent": -20}, "ground_state": {"method": "r²SCAN", "program": "dft", "energy_above_hull_meV_per_atom": 42, "magnetic_order": "ferromagnetic", "kind_of_order_is_decided_in_this_method": false}, "notes_on_the_results": {"notes": ["The plasma frequency is 1.52 eV in the ab plane and 2.08 along c, with a root mean square of 1.73.", "The resistivity times λ is 53.1 × 10⁻¹⁶ Ω m² in the ab plane and 34.1 along c, with a harmonic mean of 44.8.", "The mean plasma frequency is 1.09 eV for the majority spin and 1.34 eV for the minority spin, which add in squares. In these sums the two spins have 0.34 and 0.27 states per eV and atom, with root-mean-square velocities of 2.11 and 2.87 × 10⁵ m/s. With one relaxation time, the current's spin polarisation is 20%, in favour of the minority spin.", "The remaining notes are on the crystal's structure and ground state.", "The magnetic order is undecided, since a rougher run with opposed spins, which are slight within the atomic spheres, ended near or below parallel spins and wasn't followed up. DFT often gives a metal weak moments that the real one lacks, so this one's may not be real."]}, "run_times": {"this_property": ["r²SCAN single point with band energies, 14 runs (10 atoms, 392 k-points, spin-polarised): from 18 s (bands at 35 k-points) to 2.2 min (bands at 320 k-points) on 16 vCPUs, summing to 12 min.", "BoltzTraP2, band interpolation and Boltzmann transport, 6 runs (10 atoms, 13 bands): from 2 s (35 irreducible k-points) to 52 s (2,508 irreducible k-points) on 4 vCPUs (AMD EPYC), summing to 71 s.", "Together these used 3.4 vCPU-hours."]}}